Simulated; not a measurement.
{"title": "Selective deposition: AlMe₂(OiPr) [isopropoxodimethylaluminium] on a layer of the inhibitor SiMe₃(NMe₂) [(dimethylamino)trimethylsilane] on amorphous SiO₂ with 4.1 OH per nm²", "layer": {"each_molecule_binds_by": "SiMe₃(NMe₂) + H* → SiC₃H₉* + C₂H₇N", "molecules_in_the_full_cell": 4, "molecules_per_nm2": 2.8, "note": "The layer is taken as given here, whether or not it would form and last at a process's temperature."}, "notation": "A star marks what is bound to the surface, and an inhibitor's group is written as its formula in square brackets.", "series": [{"series": "Selective deposition: AlMe₂(OiPr) [isopropoxodimethylaluminium] on a layer of SiMe₃(NMe₂) [(dimethylamino)trimethylsilane] on each surface", "what_changes": "the surface"}, {"series": "Selective deposition: each precursor on a layer of SiMe₃(NMe₂) [(dimethylamino)trimethylsilane] on amorphous SiO₂ with 4.1 OH per nm²", "what_changes": "the precursor"}, {"series": "Selective deposition: AlMe₂(OiPr) [isopropoxodimethylaluminium] on a layer of each inhibitor on amorphous SiO₂ with 4.1 OH per nm²", "what_changes": "the inhibitor"}], "method": {"slab": "The slab was cut from a glass that the learned potential PET-MAD-S 1.6 quenched from the melt, and that r²SCAN+rVV10 relaxed to zero stress. Its lower part is held, and the cut bonds there are capped with H or OH. That potential chose which silanols to condense, and annealed the top, and r²SCAN+rVV10 then chose among several forms. Learned potentials proposed the layer's packing. For this record DFT relaxed all but the 34 held atoms of the slab's 149 (Si₃₃C₁₂H₄₄O₆₀), in a periodic cell of 12.05 by 12.04 Å at 91° (1.45 nm²) that is 30 Å high. Those atoms and that height are the full layer's.", "dft": "Plane-wave PAW DFT, with a cutoff of 540 eV (around which the plane waves fade out), the Γ point alone, Gaussian smearing of 0.01 eV and a dipole correction. Each gas is one molecule in a box, at the same cutoff. Structures were converged on r²SCAN+rVV10's own forces, to 0.05 eV/Å, or at worst 0.1, unless a doubt says otherwise, by our optimiser, in which a learned potential only chooses the next point. Each energy is then a single point with a search for lower electronic states, magnetic ones included. The values in HSE06-D3(BJ), optB88-vdW, rev-vdW-DF2 and ωB97M-V are such single points on r²SCAN+rVV10's structures, and not those methods' own minima or saddles.", "search": "The structures were proposed by the potential PET-MAD (PET-MAD-S 1.6, learned from r²SCAN without spin), with D3(BJ) added. For binding, the whole precursor was dropped on the layer from up to 32 starts, and the lowest were briefly annealed with the layer. A reaction's own start counts as bound too, unless the potential's way in to it has a hump that would hinder it. A lower start behind such a hump is noted, or listed as a reaction if it binds by over 1.8 eV. Each search's energies count from the lowest, in DFT, of a few forms of the layer alone, among them any lower one that it had itself made. These reactions were searched, unless a note says otherwise: the sort that is fastest on the clean face and up to two others, at the roomiest places that the layer leaves, and the likeliest of a few sorts of attack on the inhibitor. For each, the precursor was lowered into the layer from up to 32 starts, held with its bonds half made, and annealed. The lowest structures were climbed to saddles, or scanned along those bonds. Where the top was low, the precursor was also drawn back out by stages, to look for a higher point on its way in. DFT then converged the best path's top and its products, but didn't follow the path between them. A saddle has a negative curvature in DFT along the reacting bonds, and may have soft unstable motions besides. Where none was reached, the top is a structure that springs held, without the springs' energy, which can lie above or below the true saddle. Where the way in has a top too, the values are for the one whose free energy at 500 K is estimated to be higher, and each rate takes whichever is higher by its own method and temperature. A second learned potential also annealed some of the best structures, and its structure is used where DFT found that clearly lower. A lower pose or path, or another reaction altogether, may exist.", "warnings": "The optimiser's points go through the program's interface for dynamics, which can warn of a trajectory's energy whenever the search jumps to an unrelated structure. A real change of electronic state at a given structure shows against its single point, and is then listed as a doubt.", "states": "All of these are r²SCAN+rVV10's, unless a key names another method. An atom's number is its place in the cell, and a bonded neighbour is any atom within about 1.3 times the sum of the covalent radii, which at a saddle can be a mere contact. Energies count from the surface before the step, with any arriving gas far away. A slab's gap and edges are those of the whole thin slab at its k-points, surface states and underside included, so they aren't the material's own. The dipole is the whole cell's, and is positive where its positive end is on top. The room above a site is the mean distance to the inhibitors' nearest heavy atom from points 1.5, 3 and 4.5 Å above it, each counted up to 6 Å. Positions are those of the precursor and the atoms that hold it, with the vacuum along +z.", "rates": "Rates are by transition-state theory, from each named method's energies on r²SCAN+rVV10's structures, with a value for each temperature. The spread is the range of the methods' logarithms. rev-vdW-DF2 and optB88-vdW are close kin, so their agreement shows little. Gases are ideal, with their translation, rigid rotation, symmetry number and spin. Calculated vibrations are r²SCAN+rVV10's harmonic ones, of the whole molecule and of the surface's light atoms that it engages. A small imaginary one counts as real, and any under 50 cm⁻¹ is raised to that. Estimated vibrations come from a rule of ours, which turns a gas's rigid motions into soft vibrations and is fitted to calculated ones, so their prefactors are only typical ones. On 919 calculated states, most of them outside that fit, it misses the free energy's thermal part by 12% on average (about 13-fold in a rate at 280 °C), and by far more with bulky ligands, so it's shifted to match a like calculated state where there is one. For a bulky precursor that is bonded or reacting on an insulator's layer, that shift instead comes from fits of ours to how tightly its structure is held, made on about 4,000 calculated states. With each face left out in turn, they miss those states' thermal part by 5% on average (about threefold in a rate at 250 °C). They're less sure in the most crowded states, and at a top that is no saddle. Every site is taken to cover 0.2 nm², to match the calculated one, to ignore its neighbours and to trap each molecule that strikes it while it's empty. Desorption follows from that by detailed balance. “At once” marks a constant over kT/h, about 10¹³ s⁻¹, where this theory fails and no spread is given. A reaction's rate is how fast an unreacted site is converted for good, if that were its only reaction. A product can fall back until its by-product leaves, or until a further step uses it up, which is assumed to take a second. Only the time that a site spends unreacted is counted, so a rate can exceed that step's. The rate includes the wait for a molecule, so it can't exceed the collisions, and methods that all reach that limit may still differ on the barrier. Tunnelling, other conformers and a weakly bound molecule's free gliding are left out, so the spread isn't the whole error. These are single steps on an ideal face, and not rates of growth."}, "known_errors": ["This method's transition states missed our check against measurements: r²SCAN+rVV10 put 18 of 19, mostly of small molecules on silicon and metals, lower against the gas than experiments do, and was off by 0.38 eV on average (76% of their mean size, or 3.7 decades in a rate at 250 °C), and rev-vdW-DF2 by 0.30 eV (59%). A second check judged r²SCAN+rVV10's mean errors by pass marks that we fixed beforehand. Its measurements are mostly of small molecules, and its desorptions mostly of weakly bound ones, near 200 K. The 55 free-energy barriers to desorption from metals were 22% off, mostly too high, which passes, but is no better than guessing one value for all (rev-vdW-DF2 was 30% off, mostly too low, and misses). Without Au and Ag r²SCAN+rVV10's error is 32%, which would miss. The 31 on bare oxides and graphite were 18% off, which passes (rev-vdW-DF2 was 29% off, and misses). The 20 prefactors of desorption were 1.5 decades off, mostly too high, which only just passes, but is no better than guessing one value for all. The 16 free-energy barriers to a first reaction on metals were 26% off, mostly too low, which misses (rev-vdW-DF2 was 26% off, mostly too low, and misses). The 14 free-energy barriers to a layer's decomposition on metals were 51% off, mostly too high, which misses, and is no better than guessing one value for all (rev-vdW-DF2 was 50% off, and misses). The worst was four times too high, in a perfect layer that left its fragments no free site, and 3 more layers gave no value. The 10 chances that a precursor reacts at a collision were 4.2 decades off, too high in 8, which misses, and is no better than guessing one value for all (rev-vdW-DF2 was 4.0 decades off, too high in 8, and misses). About half of those references are our estimates from the dose that saturates a face, whereas the calculation is for its best site. The 12 chances that H₂ or CH₄ reacts at a collision with a metal were 1.6 decades off, too high in 12, which passes (rev-vdW-DF2 was 1.0 decades off, too high in 10, and passes). The 43 full layers' densities were 27% off, which misses. On metals the outcome was right for 42 of 43 molecules that react on heating, and 18 of 27 that leave whole, which misses. Another 5 of its slowest cases hadn't ended. No rate was checked for a precursor of Mo, Ru or Hf, on a native oxide, or for any precursor on a layer.", "The layer is one packing in a small periodic cell, on an ideal slab, and a missing molecule repeats in every cell. A real layer has a range of gaps, and boundaries and dirt, and can spread aside to make room. A co-reactant can also change it, as by hydrolysing a silane's remaining ligands. So these numbers don't say whether a real film grows. No barrier in a layer has been checked against a measurement.", "Forty cases on layers were searched again, from another seed and with twice the effort. In r²SCAN+rVV10, 76 bound states moved by 0.06 eV on average (5% of the binding), and three were lower by 0.2 to 0.9 eV. 126 reactions' tops moved by 0.15 eV (13% of their mean distance from the gas's level): 12 were lower by 0.2 to 1.3 eV, and 14 higher by 0.2 to 1.0. So the fastest rate at 250 °C moved over a hundredfold on 17 of 75 faces. Both searches share their potentials and their rules for sites, and can miss the same path.", "Outside the rates, energies are electronic ones, extrapolated to no smearing, with no zero-point, thermal or entropy terms and no spin–orbit coupling. They hold for this slab and coverage, and the slab's size wasn't varied for this case.", "These are calculated steps on ideal slabs, and no forecast of whether or where a film grows, even where the methods agree. A rule that we built on such steps called 22 of 50 published cases of selective deposition rightly (44%), where always saying “no selectivity” gets 25.", "The SiO₂ slab isn't in its lowest form. The values here count from the slab as it was prepared, unless they say otherwise."], "doubts": ["This is one patch of 1.5 nm² of one glass, whose sites differ from each other and from other patches'. It has strained small rings, and hollows about 5 Å deep."], "on_the_full_layer": {"the_layer_alone": {"room_above_the_roomiest_site_Å": 3.2, "gap_eV": {"r²SCAN+rVV10": 5.7, "HSE06-D3(BJ)": 6.59}, "band_edges_from_the_vacuum_eV": {"r²SCAN+rVV10": {"highest_filled": -6.93, "lowest_empty": -1.22}, "HSE06-D3(BJ)": {"highest_filled": -7.57, "lowest_empty": -0.97}}, "dipole_e_Å": 0.06}, "binding": {"value": {"quantity": "adsorption energy of the whole precursor, which is negative where it binds", "eV": {"r²SCAN+rVV10": -0.66, "HSE06-D3(BJ)": -0.7, "optB88-vdW": -0.81, "rev-vdW-DF2": -0.52, "ωB97M-V": -0.75}, "agreement": "The slab's 5 methods with dispersion agree on the sign, and span 0.29 eV, or 44% of r²SCAN+rVV10's value."}, "held_by": "no bond or hydrogen bond, going by distances", "shortest_distances_Å": {"its Al to an inhibitor's C": 2.76}, "height_of_its_Al_above_the_undisturbed_layer's_highest_heavy_atom_Å": -0.1, "bader_charge_of_the_bound_molecule_e": 0.01}, "reactions": [{"sort": "exchange of its OiPr with the face's O–H", "equation": "O–H* + AlMe₂(OiPr) → O–AlMe₂* + iPrOH", "outcome": "DFT converged a saddle, which in the learned potential leads from the whole precursor to the products. On the way in between the inhibitors, the potential found no hump that lay above both its own top of the reaction and a level 1.1 eV under the gas.", "values": [{"quantity": "energy of the saddle, from the layer and the gas apart", "eV": {"r²SCAN+rVV10": 0.06, "HSE06-D3(BJ)": 0.2, "optB88-vdW": -0.01, "rev-vdW-DF2": 0.31, "ωB97M-V": -0.05}, "agreement": "The slab's 5 methods with dispersion disagree on the sign, and span 0.36 eV, about a value near zero."}, {"quantity": "barrier, from the bound precursor to the saddle", "eV": {"r²SCAN+rVV10": 0.73, "HSE06-D3(BJ)": 0.9, "optB88-vdW": 0.81, "rev-vdW-DF2": 0.83, "ωB97M-V": 0.7}, "agreement": "The slab's 5 methods with dispersion span 0.20 eV, or 27% of r²SCAN+rVV10's value."}, {"quantity": "reaction energy with all the products on the surface, from the layer and the gas apart", "eV": {"r²SCAN+rVV10": -0.62, "HSE06-D3(BJ)": -0.5, "optB88-vdW": -0.65, "rev-vdW-DF2": -0.31, "ωB97M-V": -0.82}, "agreement": "The slab's 5 methods with dispersion agree on the sign, and span 0.51 eV, or 82% of r²SCAN+rVV10's value."}, {"quantity": "reaction energy with its last product in the gas, from the layer and the gas apart", "eV": {"r²SCAN+rVV10": -0.4, "HSE06-D3(BJ)": -0.38, "optB88-vdW": -0.37, "rev-vdW-DF2": -0.19, "ωB97M-V": -0.53}, "agreement": "The slab's 5 methods with dispersion agree on the sign, and span 0.34 eV, or 85% of r²SCAN+rVV10's value."}], "states": [{"state": "the reaction's top", "energy_eV": 0.06, "lengths_Å": {"H95–O162": 1.17, "Al150–O94": 2.3, "O94–H95": 1.24, "Al150–O162": 1.86}, "height_of_its_Al_above_the_undisturbed_layer's_highest_heavy_atom_Å": -1.2, "bonded_neighbours_Å": {"O94": "H95 1.24, Si72 1.60, Al150 2.30", "H95": "O162 1.17, O94 1.24", "Al150": "O162 1.86, O96 2.04, O94 2.30, C151 1.94, C155 1.99", "O162": "H95 1.17, C160 1.43, Al150 1.86"}, "bader_charges_e": {"O94": -1.57, "H95": 0.63, "Al150": 2.48, "O162": -1.36}, "gap_eV": {"r²SCAN+rVV10": 4.38, "HSE06-D3(BJ)": 5.24}, "dipole_e_Å": 0.01}, {"state": "the products on the surface", "energy_eV": -0.62, "lengths_Å": {"H95–O162": 0.97, "Al150–O94": 1.79, "O94–H95": 2.27, "Al150–O162": 2.17}, "height_of_its_Al_above_the_undisturbed_layer's_highest_heavy_atom_Å": -1.5, "bonded_neighbours_Å": {"O94": "Si72 1.58, Al150 1.79", "H95": "O162 0.97", "Al150": "O94 1.79, O96 2.13, O162 2.17, C151 1.95, C155 2.00", "O162": "H95 0.97, C160 1.46, Al150 2.17"}, "bader_charges_e": {"O94": -1.67, "H95": 0.6, "Al150": 2.49, "O162": -1.21}, "gap_eV": {"r²SCAN+rVV10": 4.28, "HSE06-D3(BJ)": 5.12}, "dipole_e_Å": 0.16}, {"state": "the surface without what leaves", "energy_eV": -0.4, "lengths_Å": {"Al150–O94": 1.75}, "height_of_its_Al_above_the_undisturbed_layer's_highest_heavy_atom_Å": -1.8, "bonded_neighbours_Å": {"O94": "Si72 1.59, Al150 1.75", "Al150": "O94 1.75, O96 1.95, C151 1.94, C155 1.96"}, "bader_charges_e": {"O94": -1.69, "Al150": 2.47}, "gap_eV": {"r²SCAN+rVV10": 4.51, "HSE06-D3(BJ)": 5.36}, "dipole_e_Å": -0.13}], "positions_Å": {"the reaction's top": "Si72 8.28 6.45 14.73; O94 7.42 5.63 15.80; H95 7.65 6.05 16.94; O96 6.83 2.93 16.08; Al150 8.05 4.00 17.31; C151 9.74 3.57 16.46; H152 10.56 4.14 16.89; H153 9.79 3.73 15.38; H154 9.96 2.52 16.64; C155 7.62 2.96 18.95; H156 7.11 3.54 19.72; H157 8.57 2.62 19.40; H158 7.04 2.06 18.78; C159 9.11 5.80 20.15; C160 8.09 6.45 19.23; C161 6.73 6.56 19.91; O162 8.02 5.72 18.00; H163 9.30 6.45 21.01; H164 10.06 5.64 19.64; H165 8.75 4.84 20.52; H166 8.44 7.46 18.97; H167 5.98 6.93 19.22; H168 6.41 5.59 20.29; H169 6.80 7.25 20.75"}}, {"sort": "exchange of its Me with the face's O–H", "equation": "O–H* + AlMe₂(OiPr) → O–AlMe(OiPr)* + CH₄", "outcome": "DFT converged a saddle, which in the learned potential leads from the whole precursor to the products. On the way in between the inhibitors, the potential found no hump that lay above both its own top of the reaction and a level 1.1 eV under the gas.", "values": [{"quantity": "energy of the saddle, from the layer and the gas apart", "eV": {"r²SCAN+rVV10": 0.22, "HSE06-D3(BJ)": 0.38, "optB88-vdW": 0.21, "rev-vdW-DF2": 0.5, "ωB97M-V": 0.19}, "agreement": "The slab's 5 methods with dispersion agree on the sign, and span 0.31 eV, or 141% of r²SCAN+rVV10's value."}, {"quantity": "barrier, from the bound precursor to the saddle", "eV": {"r²SCAN+rVV10": 0.89, "HSE06-D3(BJ)": 1.09, "optB88-vdW": 1.02, "rev-vdW-DF2": 1.02, "ωB97M-V": 0.93}, "agreement": "The slab's 5 methods with dispersion span 0.20 eV, or 22% of r²SCAN+rVV10's value."}, {"quantity": "that top less the same reaction's on the clean face, each from its own reactants apart, in its own cell and at its own best site, which needn't be the same one", "eV": {"r²SCAN+rVV10": 1.44, "HSE06-D3(BJ)": 1.5, "optB88-vdW": 1.35, "rev-vdW-DF2": 1.52, "ωB97M-V": 1.13}, "agreement": "The slab's 5 methods with dispersion agree on the sign, and span 0.39 eV, or 27% of r²SCAN+rVV10's value."}, {"quantity": "reaction energy with all the products on the surface, from the layer and the gas apart", "eV": {"r²SCAN+rVV10": -2.2, "HSE06-D3(BJ)": -2.13, "optB88-vdW": -2.32, "rev-vdW-DF2": -1.93, "ωB97M-V": -2.33}, "agreement": "The slab's 5 methods with dispersion agree on the sign, and span 0.40 eV, or 18% of r²SCAN+rVV10's value."}, {"quantity": "reaction energy with its last product in the gas, from the layer and the gas apart", "eV": {"r²SCAN+rVV10": -2.03, "HSE06-D3(BJ)": -1.95, "optB88-vdW": -2.09, "rev-vdW-DF2": -1.78, "ωB97M-V": -2.15}, "agreement": "The slab's 5 methods with dispersion agree on the sign, and span 0.37 eV, or 18% of r²SCAN+rVV10's value."}], "states": [{"state": "the reaction's top", "energy_eV": 0.22, "lengths_Å": {"H93–C155": 1.52, "Al150–O92": 2.18, "O92–H93": 1.12, "Al150–C155": 2.14}, "height_of_its_Al_above_the_undisturbed_layer's_highest_heavy_atom_Å": -1.2, "bonded_neighbours_Å": {"O92": "H93 1.12, Si72 1.61, Al150 2.18", "H93": "O92 1.12, Al150 1.94", "Al150": "O162 1.73, O96 2.03, O92 2.18, H93 1.94, C151 1.94, C155 2.14", "C155": "H156 1.09, H158 1.10, H157 1.10, Al150 2.14"}, "bader_charges_e": {"O92": -1.56, "H93": 0.54, "Al150": 2.5, "C155": -0.64}, "gap_eV": {"r²SCAN+rVV10": 4.2, "HSE06-D3(BJ)": 5.12}, "dipole_e_Å": -0.22}, {"state": "the products on the surface", "energy_eV": -2.2, "lengths_Å": {"H93–C155": 1.09, "Al150–O92": 1.75, "O92–H93": 7.65, "Al150–C155": 7.4}, "height_of_its_Al_above_the_undisturbed_layer's_highest_heavy_atom_Å": -1.5, "bonded_neighbours_Å": {"O92": "Si72 1.58, Al150 1.75", "H93": "C155 1.09", "Al150": "O162 1.71, O92 1.75, O96 1.94, C151 1.95", "C155": "H93 1.09, H156 1.09, H158 1.09, H157 1.09"}, "bader_charges_e": {"O92": -1.68, "H93": -0.01, "Al150": 2.52, "C155": 0.01}, "gap_eV": {"r²SCAN+rVV10": 4.58, "HSE06-D3(BJ)": 5.55}, "dipole_e_Å": -0.18}, {"state": "the surface without what leaves", "energy_eV": -2.03, "lengths_Å": {"Al150–O92": 1.75}, "height_of_its_Al_above_the_undisturbed_layer's_highest_heavy_atom_Å": -1.5, "bonded_neighbours_Å": {"O92": "Si72 1.58, Al150 1.75", "Al150": "O162 1.71, O92 1.75, O96 1.94, C151 1.95"}, "bader_charges_e": {"O92": -1.68, "Al150": 2.52}, "gap_eV": {"r²SCAN+rVV10": 4.56, "HSE06-D3(BJ)": 5.53}, "dipole_e_Å": -0.19}]}, {"sort": "an attack across the Si–O bond that anchors the inhibitor", "equation": "O–[C₃H₉Si]* + AlMe₂(OiPr) → O–AlMe(OiPr)* + [C₃H₉Si]Me"}], "not_searched": ["The clean face's reaction AlMe₂(OiPr) → AlC₄H₁₀O* + CH₃* wasn't searched here."], "rates": {"celsius": [150, 250, 350], "gas_pressure_Pa": 10, "log10_collisions_with_a_site_per_second": [4.4, 4.3, 4.3], "the_whole_molecule": {"vibrations": "estimated", "entropy_of_adsorption_J_per_mol_K_at_250_C_and_1_bar": -181, "desorption": {"log10_prefactor_per_second_at_250_C": 17.6, "arrhenius_activation_energy_eV_at_250_C": {"r²SCAN+rVV10": 0.55, "optB88-vdW": 0.7, "HSE06-D3(BJ)": 0.59, "ωB97M-V": 0.63}, "log10_rate_constant_per_second": {"r²SCAN+rVV10": [11.0, 12.3, 13.1], "rev-vdW-DF2": [12.7, "at once", "at once"], "optB88-vdW": [9.2, 10.8, 11.9], "HSE06-D3(BJ)": [10.5, 11.9, 12.8], "ωB97M-V": [10.0, 11.5, 12.4], "spread": [3.5, null, null]}}, "log10_share_of_sites_taken_if_it_did_not_react": {"r²SCAN+rVV10": [-6.6, -7.9, -8.8], "rev-vdW-DF2": [-8.3, -9.3, -10.0], "optB88-vdW": [-4.8, -6.5, -7.6], "HSE06-D3(BJ)": [-6.1, -7.6, -8.5], "ωB97M-V": [-5.6, -7.1, -8.2], "spread": [3.5, 2.8, 2.4]}}, "reactions": [{"equation": "O–H* + AlMe₂(OiPr) → O–AlMe₂* + iPrOH", "vibrations": "calculated and estimated", "over_its_transition_state_from_the_bound_molecule": {"log10_prefactor_per_second_at_250_C": 9.0, "arrhenius_activation_energy_eV_at_250_C": {"r²SCAN+rVV10": 0.65, "rev-vdW-DF2": 0.75, "optB88-vdW": 0.73, "HSE06-D3(BJ)": 0.83, "ωB97M-V": 0.63}, "log10_rate_constant_per_second": {"r²SCAN+rVV10": [1.3, 2.8, 3.8], "rev-vdW-DF2": [0.1, 1.8, 3.0], "optB88-vdW": [0.3, 2.0, 3.1], "HSE06-D3(BJ)": [-0.8, 1.1, 2.4], "ωB97M-V": [1.6, 3.0, 4.0], "spread": [2.4, 1.9, 1.6]}}, "log10_reverse_rate_constant_per_second": {"r²SCAN+rVV10": [6.7, 8.1, 9.0], "rev-vdW-DF2": [7.5, 8.7, 9.5], "optB88-vdW": [7.2, 8.4, 9.3], "HSE06-D3(BJ)": [6.6, 7.9, 8.9], "ωB97M-V": [5.6, 7.1, 8.2], "spread": [1.9, 1.6, 1.3]}, "desorption_of_its_by_product": "at once", "log10_chance_that_a_colliding_molecule_reacts_before_it_leaves": {"r²SCAN+rVV10": [-9.7, -9.5, -9.3], "rev-vdW-DF2": [-12.6, -11.9, -11.3], "optB88-vdW": [-8.9, -8.9, -8.8], "HSE06-D3(BJ)": [-11.3, -10.8, -10.4], "ωB97M-V": [-8.4, -8.5, -8.5], "spread": [4.2, 3.4, 2.8]}, "log10_rate_per_site_per_second_if_it_were_the_only_reaction": {"r²SCAN+rVV10": [-5.3, -5.2, -5.1], "rev-vdW-DF2": [-8.3, -7.5, -7.0], "optB88-vdW": [-4.5, -4.5, -4.5], "HSE06-D3(BJ)": [-6.9, -6.5, -6.1], "ωB97M-V": [-4.1, -4.1, -4.2], "spread": [4.2, 3.4, 2.8]}}, {"equation": "O–H* + AlMe₂(OiPr) → O–AlMe(OiPr)* + CH₄", "vibrations": "calculated and estimated", "over_its_transition_state_from_the_bound_molecule": {"log10_prefactor_per_second_at_250_C": 9.4, "log10_rate_constant_per_second": {"r²SCAN+rVV10": [0.0, 1.8, 3.0], "rev-vdW-DF2": [-1.6, 0.5, 1.9], "optB88-vdW": [-1.6, 0.5, 1.9], "HSE06-D3(BJ)": [-2.4, -0.1, 1.4], "ωB97M-V": [-0.6, 1.4, 2.6], "spread": [2.4, 1.9, 1.6]}}, "log10_rate_per_site_per_second_if_it_were_the_only_reaction": {"r²SCAN+rVV10": [-6.6, -6.1, -5.8], "rev-vdW-DF2": [-9.9, -8.8, -8.1], "optB88-vdW": [-6.5, -6.0, -5.7], "HSE06-D3(BJ)": [-8.5, -7.7, -7.1], "ωB97M-V": [-6.2, -5.8, -5.5], "spread": [3.7, 3.0, 2.6]}}, {"equation": "O–[C₃H₉Si]* + AlMe₂(OiPr) → O–AlMe(OiPr)* + [C₃H₉Si]Me, where the inhibitor's group is in square brackets", "vibrations": "estimated", "over_its_transition_state_from_the_bound_molecule": {"log10_prefactor_per_second_at_250_C": 9.0, "log10_rate_constant_per_second": {"r²SCAN+rVV10": [-10.4, -6.7, -4.2], "rev-vdW-DF2": [-10.0, -6.4, -3.9], "optB88-vdW": [-9.9, -6.3, -3.9], "HSE06-D3(BJ)": [-11.6, -7.6, -5.0], "ωB97M-V": [-10.1, -6.5, -4.0], "spread": [1.7, 1.3, 1.1]}}, "log10_rate_per_site_per_second_if_it_were_the_only_reaction": {"r²SCAN+rVV10": [-17.0, -14.7, -13.0], "rev-vdW-DF2": [-18.3, -15.7, -13.9], "optB88-vdW": [-14.8, -12.8, -11.5], "HSE06-D3(BJ)": [-17.7, -15.2, -13.5], "ωB97M-V": [-15.7, -13.6, -12.1], "spread": [3.5, 2.9, 2.4]}}]}}, "on_the_layer_with_one_molecule_missing": {"the_layer_alone": {"room_above_the_roomiest_site_Å": 4.3, "gap_eV": {"r²SCAN+rVV10": 5.64, "HSE06-D3(BJ)": 6.53}, "band_edges_from_the_vacuum_eV": {"r²SCAN+rVV10": {"highest_filled": -7.07, "lowest_empty": -1.43}, "HSE06-D3(BJ)": {"highest_filled": -7.71, "lowest_empty": -1.18}}, "dipole_e_Å": -0.1}, "binding": {"value": {"quantity": "adsorption energy of the whole precursor, which is negative where it binds", "eV": {"r²SCAN+rVV10": -1.11, "HSE06-D3(BJ)": -1.11, "optB88-vdW": -1.19, "rev-vdW-DF2": -0.9, "ωB97M-V": -1.15}, "agreement": "The slab's 5 methods with dispersion agree on the sign, and span 0.29 eV, or 26% of r²SCAN+rVV10's value."}, "held_by": "bonding of its Al to the face's O", "shortest_distances_Å": {"its Al to the face's O": 1.99}, "height_of_its_Al_above_the_undisturbed_layer's_highest_heavy_atom_Å": -0.2, "bader_charge_of_the_bound_molecule_e": 0.03}, "reactions": [{"sort": "exchange of its OiPr with the face's O–H", "equation": "O–H* + AlMe₂(OiPr) → O–AlMe₂* + iPrOH"}, {"sort": "exchange of its Me with the face's O–H", "equation": "O–H* + AlMe₂(OiPr) → O–AlMe(OiPr)* + CH₄"}, {"sort": "an attack across the Si–O bond that anchors the inhibitor", "equation": "O–[C₃H₉Si]* + AlMe₂(OiPr) → O–AlMe(OiPr)* + [C₃H₉Si]Me"}], "not_searched": ["The clean face's reaction AlMe₂(OiPr) → AlC₄H₁₀O* + CH₃* wasn't searched here."], "rates": {"celsius": [150, 250, 350], "gas_pressure_Pa": 10, "log10_collisions_with_a_site_per_second": [4.4, 4.3, 4.3], "the_whole_molecule": {"vibrations": "estimated", "entropy_of_adsorption_J_per_mol_K_at_250_C_and_1_bar": -221, "desorption": {"log10_prefactor_per_second_at_250_C": 19.6, "arrhenius_activation_energy_eV_at_250_C": {"r²SCAN+rVV10": 0.99, "rev-vdW-DF2": 0.79, "optB88-vdW": 1.07, "HSE06-D3(BJ)": 0.99, "ωB97M-V": 1.03}, "log10_rate_constant_per_second": {"r²SCAN+rVV10": [7.8, 10.1, 11.6], "rev-vdW-DF2": [10.2, 12.1, "at once"], "optB88-vdW": [6.9, 9.3, 11.0], "HSE06-D3(BJ)": [7.8, 10.1, 11.6], "ωB97M-V": [7.4, 9.7, 11.3], "spread": [3.3, 2.8, null]}}, "log10_share_of_sites_taken_if_it_did_not_react": {"r²SCAN+rVV10": [-3.4, -5.7, -7.3], "rev-vdW-DF2": [-5.9, -7.7, -9.0], "optB88-vdW": [-2.5, -5.0, -6.7], "HSE06-D3(BJ)": [-3.4, -5.8, -7.3], "ωB97M-V": [-3.0, -5.4, -7.0], "spread": [3.4, 2.7, 2.3]}}, "reactions": [{"equation": "O–H* + AlMe₂(OiPr) → O–AlMe₂* + iPrOH"}, {"equation": "O–H* + AlMe₂(OiPr) → O–AlMe(OiPr)* + CH₄"}, {"equation": "O–[C₃H₉Si]* + AlMe₂(OiPr) → O–AlMe(OiPr)* + [C₃H₉Si]Me, where the inhibitor's group is in square brackets", "vibrations": "estimated", "over_its_transition_state_from_the_bound_molecule": {"log10_prefactor_per_second_at_250_C": 10.5, "log10_rate_constant_per_second": {"r²SCAN+rVV10": [-8.8, -5.1, -2.6], "rev-vdW-DF2": [-9.6, -5.7, -3.1], "optB88-vdW": [-9.4, -5.6, -3.0], "HSE06-D3(BJ)": [-10.8, -6.7, -4.0], "ωB97M-V": [-8.5, -4.9, -2.4], "spread": [2.3, 1.8, 1.6]}}, "log10_rate_per_site_per_second_if_it_were_the_only_reaction": {"r²SCAN+rVV10": [-12.2, -10.8, -9.9], "rev-vdW-DF2": [-15.4, -13.5, -12.1], "optB88-vdW": [-11.9, -10.6, -9.7], "HSE06-D3(BJ)": [-14.2, -12.5, -11.3], "ωB97M-V": [-11.5, -10.2, -9.4], "spread": [3.9, 3.3, 2.7]}}]}}, "run_times": ["annealing of the layer with the learned potential PET-MAD and D3(BJ), 2 runs (137 to 149 atoms): 374 to 556 s each on 16 vCPUs (AMD EPYC).", "search for the precursor's poses on the layer with the learned potential PET-MAD and D3(BJ), 2 runs (157 to 169 atoms): 1,030 to 1,268 s each on 16 vCPUs (AMD EPYC).", "search for the precursor's reaction in the layer with the learned potential PET-MAD and D3(BJ), 6 runs (157 to 169 atoms): 3,221 to 4,451 s each on 16 vCPUs (AMD EPYC).", "r²SCAN+rVV10 relaxation of a molecule in the DFT code, with the learned potential PET-MAD choosing the steps, 5 runs (5 to 20 atoms): 23 to 69 s each on 8 vCPUs (AMD EPYC, Intel Xeon).", "r²SCAN+rVV10 single point of a molecule in the DFT code, with a search for lower electronic states, 5 runs (5 to 20 atoms): 23 to 98 s each on 8 vCPUs (AMD EPYC, Intel Xeon).", "r²SCAN+rVV10 relaxation, with the learned potential PET-MAD choosing the steps, 24 runs (137 to 169 atoms): 31 to 249 s each on 16 vCPUs (AMD EPYC, Intel Xeon).", "anneals by molecular dynamics, and relaxations with a learned potential, and not DFT, 8 runs (157 to 169 atoms): 126 to 210 s each on one shared H100.", "r²SCAN+rVV10 single point, with a search for lower electronic states, 22 runs (137 to 169 atoms): 50 to 230 s each on 16 vCPUs (AMD EPYC, Intel Xeon).", "r²SCAN+rVV10 search for a saddle in the DFT code, with the learned potential PET-MAD choosing the steps, 9 runs (157 to 169 atoms): 80 to 617 s each on 16 vCPUs (AMD EPYC, Intel Xeon).", "rev-vdW-DF2 single point, with a search for lower electronic states, 2 runs (137 to 149 atoms): 59 to 65 s each on 16 vCPUs (AMD EPYC).", "optB88-vdW single point, with a search for lower electronic states, 2 runs (137 to 149 atoms): 66 to 127 s each on 16 vCPUs (Intel Xeon).", "HSE06-D3(BJ) single point, with a search for lower electronic states, 2 runs (137 to 149 atoms): 14 to 16 s each on one H200.", "ωB97M-V single point, with a search for lower electronic states, 2 runs (137 to 149 atoms): 24 to 26 s each on one H200.", "rev-vdW-DF2 single point of a molecule in the DFT code, with a search for lower electronic states, 5 runs (5 to 20 atoms): 16 to 150 s each on 8 vCPUs (AMD EPYC, Intel Xeon).", "optB88-vdW single point of a molecule in the DFT code, with a search for lower electronic states, 5 runs (5 to 20 atoms): 17 to 45 s each on 8 vCPUs (AMD EPYC, Intel Xeon).", "HSE06-D3(BJ) single point of a molecule in the DFT code, with a search for lower electronic states (20 atoms): 12 s on one H100.", "ωB97M-V single point of a molecule in the DFT code, with a search for lower electronic states (20 atoms): 17 s on one H100.", "HSE06-D3(BJ) single point of a molecule in the DFT code, with a search for lower electronic states, 4 runs (5 to 17 atoms): 14 to 72 s each on 8 vCPUs (AMD EPYC, Intel Xeon).", "ωB97M-V single point of a molecule in the DFT code, with a search for lower electronic states, 4 runs (5 to 17 atoms): 60 to 159 s each on 8 vCPUs (AMD EPYC, Intel Xeon).", "rev-vdW-DF2 single points on 10 structures in the DFT code, with a search for lower electronic states, 2 runs (157 to 169 atoms): 396 to 1,668 s each on 16 vCPUs (AMD EPYC, Intel Xeon).", "optB88-vdW single points on 10 structures in the DFT code, with a search for lower electronic states, 2 runs (157 to 169 atoms): 409 to 507 s each on 16 vCPUs (AMD EPYC).", "HSE06-D3(BJ) single points on 10 structures in the DFT code, with a search for lower electronic states, 2 runs (157 to 169 atoms): 4,050 to 7,604 s each on 16 vCPUs (Intel Xeon).", "ωB97M-V single points on 10 structures in the DFT code, with a search for lower electronic states, 2 runs (157 to 169 atoms): 6,268 to 10,676 s each on 16 vCPUs (AMD EPYC, Intel Xeon).", "r²SCAN+rVV10 force constants by finite differences in the DFT code, 9 runs (137 to 169 atoms): 155 to 2,420 s each on 16 vCPUs (AMD EPYC, Intel Xeon).", "r²SCAN+rVV10 force constants by finite differences in the DFT code (20 atoms): 1,429 s on 8 vCPUs (Intel Xeon)."]}